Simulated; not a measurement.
{"series": "Permittivity and gap: anatase TiO₂ with 3 M for Ti and 1 interstitial M in 16 formula units, in the lowest arrangement found, stress-free", "what_changes": "M", "about": "These values are gathered from the members' own records, and the series may have further members that aren't given here. A pair of members is compared in the methods that have both. The methods disagree on it if two put it in opposite orders, each by more than any stated margin, and it's otherwise too close to tell if one is within that margin. Signs are counted likewise. A percentage is null where the mean size is within the margin. Agreement between methods doesn't show that they're right.", "quantities": [{"quantity": "1000 over the mean static permittivity", "methods_and_checks": ["DFT in VASP at 0 K, in small ordered cells, from structures that the learned potential PET-MAD proposed. Each functional has its own relaxations. A ferroelectric cell's permittivity is that of one frozen domain. So a dopant or strain that makes it more polar can lower it here, and yet raise it at room temperature, by bringing the Curie point nearer. No such permittivity has a check against measurements. Of the checks against measurements that bear on such cells, r²SCAN+rVV10 passed 1 and missed 3, as the members' records say. It missed the check of changes with doping and alloying. A doped cell is one arrangement in one shape of cell, either of which can decide the sign of a change."], "members": [{"member": "B", "note": "As the cell repeats, its added B atoms form endless rows of sites under 4 Å apart. By formal charges, its ions' shifts give a polarisation in µC/cm² of 12.2 in r²SCAN+rVV10, 12.1 in PBEsol and 12.3 in the LDA.", "r²SCAN+rVV10": 36.5, "PBEsol": 34.4, "LDA": 38.5}, {"member": "Ga", "note": "By formal charges, its ions' shifts give a polarisation in µC/cm² of 7.3 in r²SCAN+rVV10, 7.6 in PBEsol and 7.2 in the LDA. Its own record lists a doubt.", "r²SCAN+rVV10": 22.3, "PBEsol": 21.5, "LDA": 24.0}, {"member": "Sc", "note": "By formal charges, its ions' shifts give a polarisation in µC/cm² of 5.4 in r²SCAN+rVV10, 5.8 in PBEsol and 5.4 in the LDA. Its own record lists a doubt.", "r²SCAN+rVV10": 16.4, "PBEsol": 18.2, "LDA": 13.4}], "agreement": {"margin": 0.5, "all methods": {"on_each_member's_sign": {"agree": 3, "disagree": 0}, "on_each_pair's_order": {"agree": 3, "disagree": 0}}, "PBEsol against r²SCAN+rVV10": {"on_each_member's_sign": {"agree": 3, "disagree": 0}, "on_each_pair's_order": {"agree": 3, "disagree": 0}, "mean_difference": -0.367, "mean_absolute_difference_as_percent_of_the_mean_size": 6.3, "mean_absolute_difference_in_changes_between_members_as_percent_of_their_mean_size": 19.4}, "LDA against r²SCAN+rVV10": {"on_each_member's_sign": {"agree": 3, "disagree": 0}, "on_each_pair's_order": {"agree": 3, "disagree": 0}, "mean_difference": 0.233, "mean_absolute_difference_as_percent_of_the_mean_size": 8.9, "mean_absolute_difference_in_changes_between_members_as_percent_of_their_mean_size": 24.9}}}, {"quantity": "the permittivity between fields of ±1 MV/cm along the most polarisable axis", "methods_and_checks": ["DFT in VASP at 0 K, in small ordered cells, from structures that the learned potential PET-MAD proposed. Each functional has its own relaxations. Of the checks against measurements that bear on such cells, r²SCAN+rVV10 passed none and missed 1, as the members' records say. A doped cell is one arrangement in one shape of cell, either of which can decide the sign of a change."], "members": [{"member": "B", "note": "As the cell repeats, its added B atoms form endless rows of sites under 4 Å apart.", "r²SCAN+rVV10": 33.9, "PBEsol": 35.6, "LDA": 31.4}, {"member": "Ga", "note": "Its own record lists a doubt.", "r²SCAN+rVV10": 72.3, "PBEsol": 70.4, "LDA": 59.2}, {"member": "Sc", "note": "The field switches it in r²SCAN+rVV10 and PBEsol. Its own record lists a doubt.", "r²SCAN+rVV10": 83.7, "PBEsol": 91.2, "LDA": 71.7}], "agreement": {"margin": 2.2, "all methods": {"on_each_member's_sign": {"agree": 3, "disagree": 0}, "on_each_pair's_order": {"agree": 3, "disagree": 0}}, "PBEsol against r²SCAN+rVV10": {"on_each_member's_sign": {"agree": 3, "disagree": 0}, "on_each_pair's_order": {"agree": 3, "disagree": 0}, "mean_difference": 2.43, "mean_absolute_difference_as_percent_of_the_mean_size": 5.8, "mean_absolute_difference_in_changes_between_members_as_percent_of_their_mean_size": 18.9}, "LDA against r²SCAN+rVV10": {"on_each_member's_sign": {"agree": 3, "disagree": 0}, "on_each_pair's_order": {"agree": 3, "disagree": 0}, "mean_difference": -9.2, "mean_absolute_difference_as_percent_of_the_mean_size": 14.5, "mean_absolute_difference_in_changes_between_members_as_percent_of_their_mean_size": 21.3}}}, {"quantity": "the gap, in eV", "methods_and_checks": ["DFT in VASP at 0 K, in small ordered cells, from structures that the learned potential PET-MAD proposed. Each functional has its own relaxations, but for the hybrids and any G₀W₀, which are on the r²SCAN+rVV10 structures. Of the checks against measurements that bear on such cells, HSE06 passed 1 and missed none, as the members' records say. A doped cell is one arrangement in one shape of cell, either of which can decide the sign of a change."], "members": [{"member": "B", "note": "As the cell repeats, its added B atoms form endless rows of sites under 4 Å apart.", "r²SCAN+rVV10": 3.1, "PBEsol": 2.72, "LDA": 2.7, "HSE06": 4.31, "dielectric-dependent hybrid": 4.39}, {"member": "Ga", "note": "Its own record lists a doubt.", "r²SCAN+rVV10": 2.33, "PBEsol": 1.96, "LDA": 1.92, "HSE06": 3.49, "dielectric-dependent hybrid": 3.46}, {"member": "Sc", "note": "Its own record lists a doubt.", "r²SCAN+rVV10": 2.55, "PBEsol": 2.17, "LDA": 2.12, "HSE06": 3.7, "dielectric-dependent hybrid": 3.7}], "agreement": {"margin": 0.02, "all methods": {"on_each_member's_sign": {"agree": 3, "disagree": 0}, "on_each_pair's_order": {"agree": 3, "disagree": 0}}, "PBEsol against r²SCAN+rVV10": {"on_each_member's_sign": {"agree": 3, "disagree": 0}, "on_each_pair's_order": {"agree": 3, "disagree": 0}, "mean_difference": -0.377, "mean_absolute_difference_as_percent_of_the_mean_size": 14.2, "mean_absolute_difference_in_changes_between_members_as_percent_of_their_mean_size": 1.3}, "LDA against r²SCAN+rVV10": {"on_each_member's_sign": {"agree": 3, "disagree": 0}, "on_each_pair's_order": {"agree": 3, "disagree": 0}, "mean_difference": -0.413, "mean_absolute_difference_as_percent_of_the_mean_size": 15.5, "mean_absolute_difference_in_changes_between_members_as_percent_of_their_mean_size": 3.9}, "HSE06 against r²SCAN+rVV10": {"on_each_member's_sign": {"agree": 3, "disagree": 0}, "on_each_pair's_order": {"agree": 3, "disagree": 0}, "mean_difference": 1.17, "mean_absolute_difference_as_percent_of_the_mean_size": 44.1, "mean_absolute_difference_in_changes_between_members_as_percent_of_their_mean_size": 7.8}, "dielectric-dependent hybrid against r²SCAN+rVV10": {"on_each_member's_sign": {"agree": 3, "disagree": 0}, "on_each_pair's_order": {"agree": 3, "disagree": 0}, "mean_difference": 1.19, "mean_absolute_difference_as_percent_of_the_mean_size": 44.7, "mean_absolute_difference_in_changes_between_members_as_percent_of_their_mean_size": 20.8}}}]}